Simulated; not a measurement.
{"formula": "LaNi2Ga2", "space_group": "I4/mmm", "property": "optical response and colour of a metal", "method": {"name": "r²SCAN", "program": "dft", "known_error": "In our tests on 21 metals, its reflectance near 633 nm missed the measured one by 4 percentage points in the median, but by 19 to 28 in copper, TiN and AuAl₂, and in an earlier test by 38 in VN."}, "notes": ["The spectrum is that of independent particles, without local fields or spin–orbit coupling. The free electrons' damping isn't calculated, but taken as 0.1 eV. The transitions between bands are smeared by 0.1 eV, and their lifetimes, which would smooth peaks and dips, are left out.", "A reflectance is a flat surface's at normal incidence, and the colour is that of its mirror reflection in daylight. They and ε are means over polarisations. The film is free-standing and has that mean ε, and the sunlight is AM1.5G. The sphere is far smaller than the wavelength, and a value for a range is a mean over photon energy. The dip is the lowest clear local minimum from 390 to 750 nm, and its place is only rough.", "r²SCAN misplaces the f levels of La, so the transitions from or to them are unreliable.", "The lowest plasmon is taken as the first energy at which ε₁ rises through zero with an ε₂ under 2, or under 5 if that zero is sharp. The strongest peak of energy loss can lie far higher. Over 8 eV ε₁ often grazes zero, so the plasmon can be many eV wide, and another zero could have counted. Its energy hasn't been tested against measurement."], "caution": "The crystal's structure or ground state is in some doubt; see the notes after the results.", "structure": {"cell": {"a": 4.222, "c": 9.895}, "sites": [["La", "2a", 0, 0, 0], ["Ni", "4d", 0, 0.5, 0.25], ["Ga", "4e", 0, 0, 0.36]], "relaxed_in": "r²SCAN", "starting_structure": "a calculated one from the Open Quantum Materials Database"}, "values": {"unscreened_plasma_energy_of_free_electrons_eV": 4.9, "least_unscreened_plasma_energy_over_polarisations_eV": 4.77, "polarisation_of_plasmon_and_onset": "none, as they are those of the mean ε", "lowest_plasmon_eV": 13.54, "interband_onset_eV": null, "reflectance_percent": {"450 nm": 48, "550 nm": 44, "633 nm": 51, "650 nm": 53}, "permittivity_at_633_nm": {"ε1": -3.4, "ε2": 11}, "dip_in_reflectance": {"wavelength_nm": 550, "reflectance_percent": 44}, "interband_ε2": {"0.5 eV": 85, "0.75 eV": 38, "1 eV": 19, "1.25 eV": 11, "1.5 eV": 12, "2 eV": 10, "3 eV": 8.6, "5 eV": 7.1}, "plasmonic_quality_−ε1/ε2_at_633_nm": 0.32, "colour_CIELAB": {"L*": 73, "a*": 5, "b*": -2, "C*": 5}, "sunlight_absorbed_by_an_opaque_piece_percent": 39, "daylight_through_a_10_nm_film_percent": 38, "width_of_hyperbolic_range_eV": 0.0, "absorption_of_a_small_sphere_in_water_um2_per_um3": {"400 to 700 nm": 23, "700 to 1350 nm": 7.6}, "mean_interband_ε2_from_800_to_2500_nm": 27}, "ground_state": {"method": "r²SCAN", "program": "dft", "energy_above_hull_meV_per_atom": 27, "magnetic_order": "none"}, "notes_on_the_results": {"notes": ["The free electrons' plasma energy is 4.90 eV (4.8 across c and 5.1 along c). The mean ε₁ first rises through zero at 3.26 eV, but with an ε₂ of 7.4 that is too damped to count as a plasmon. The lowest zero that is sharp, or has little loss, is the plasmon at 13.54 eV.", "Up to 8 eV, the mean ε₂ of the transitions between bands has local peaks of 11 at 4.0 eV and 7.3 at 6.0 eV. It is already over 1 at 0.3 eV, the lowest energy that is looked at, so no onset is given. A clear window, in which it stays under 1 just above the plasmon, is looked for only where the plasmon lies under 5 eV.", "At 633 nm, depending on the polarisation, it reflects 53% across c and 45% along c, a contrast of 9 points by the unrounded values.", "Between 0.5 and 5 eV, a small sphere of it in water absorbs with its most prominent peak at 3.38 eV, where its cross-section for each volume is 41 μm² per μm³ and ε is −0.64 + 6.1i for the polarisation that absorbs most. By 5 eV that cross-section has risen further, to 69. The sphere's plasmon needs ε₁ near −3.5 and a small ε₂.", "From 2.10 eV to 2.91 eV, ε₁ is negative for one polarisation and positive for another, and that is the widest of several such stretches. But to count as hyperbolic it has to be larger in size than ε₂ in both, and no such range is 0.05 eV wide. Within that stretch it comes nearest at 2.77 eV, where ε is −3.1 + 10i across c and 4.1 + 13i along c.", "The remaining notes are on the crystal's structure and ground state.", "Another structure of this formula, one built by analogy with a form of LaPd₂Ga₂, in space group P4/nmm, lies 17 meV per atom below the crystal."]}, "run_times": {"this_property": ["r²SCAN single point with independent-particle optics (5 atoms, 600 k-points, 88 bands, k·p interpolation between the k-points): 79 s on 4 vCPUs (Intel Xeon)."]}}